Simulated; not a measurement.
{"stack_from_the_bottom_up": "C54 TiSi2(001) | 7 atomic planes of N-terminated TiN(111) | Mo(110)", "subject": "The electrical resistance and the adhesion of a thin crystalline layer between two conductors, as at the floor of a via in a chip's wiring.", "series": ["C54 TiSi2(001) | 7 atomic planes of N-terminated TiN(111) | another conductor (what changes is that conductor, and with it the match of the lattices)", "Mo(110) | 7 atomic planes of N-terminated TiN(111) | another conductor (what changes is that conductor, and with it the match of the lattices)", "Films of N-terminated TiN(111) between C54 TiSi2(001) and Mo(110) (what changes is the film's thickness)", "Liners between C54 TiSi2(001) and Mo(110) (what changes is the liner, which is one sheet, a film of about 1 nm, or a few such films)"], "method": {"structure": "Plane-wave PAW r²SCAN in our DFT code, at 0 K, with a smooth cutoff centred on 510 eV and no spin–orbit coupling. The slab has 323 atoms and 139 Å², with vacuum beyond it and a dipole correction. Its crystals share one plane lattice, at which each bulk was relaxed along the normal. Each lead's outer planes keep that bulk's spacing, and the upper ones move as one block. The rest was relaxed with 8 k-points in the plane and 0.2 eV of Gaussian smearing, without spin.", "search": "The learned potentials PET-MAD-XS and PET-MAD proposed forms, in 1,800 relaxations and short anneals. Those varied each crystal's translation and twin, and the number of each lead's atoms at its face (by whole formula units), which come from or go to its bulk. The first, independent searches ended 0.06 and 0.16 J/m² over PET-MAD's lowest, and others went on from their forms, so a lower one may well exist. r²SCAN relaxed 7 forms, and the lowest that kept both leads' crystals whole is given. The faces, their terminations and orientation, and the repeat were chosen, and not searched. The interfaces were kept sharp, so mixing and reaction weren't tried.", "resistance": "Landauer transmission at zero bias between two semi-infinite perfect crystals, from plane-wave PAW DFT in our DFT code, in r²SCAN, PBEsol and LAK (the meta-GGA of Lebeda, Aschebrock and Kümmel), all on one structure. The junction's potential comes from a slab of 549 atoms, with about 15 Å or more of each crystal, k-points that span 38 Å or more, a Gaussian smearing of 0.1 eV and no search for lower electronic states. Each crystal's potential comes from a bulk run of its own. The plane waves fade out smoothly around 510 eV in r²SCAN, 480 eV in PBEsol and 570 eV in LAK. The conductance per area, G, is averaged over the electrons' energies at 300 K, with the atoms at rest, and is summed over 38 inequivalent k-points in r²SCAN, on a fixed mesh of 12×6. With G₁ and G₂ the perfect crystals' ballistic conductances, the specific resistance is 1/G − (1/G₁ + 1/G₂)/2, a formula that takes the arriving electrons' directions to be randomised. 1 fΩ m² is 10⁻¹⁵ Ω m².", "adhesion": "The work of adhesion parts two materials. A bare lead is left with a perfect, pure face, for which any atoms come from or go to its bulk, and a film stays on its other side. Each half keeps the stack's plane lattice, and was shaken and relaxed by r²SCAN, with no search for reconstructions. The energies are single points with 14 k-points and 0.15 eV of smearing, extrapolated to none, each with a search for lower electronic states, which tries other magnetic orders in r²SCAN only. PBEsol and RPBE use r²SCAN's structures, scaled evenly to their own mean volume of the two leads."}, "checks_and_errors": {"resistance": "This method missed its lab check. On sharp joins of 27 pairs of elemental metals, the main method differed from the resistances measured in cold, mostly sputtered multilayers by a factor of 1.8 on average, with 16 too high, and several off by over threefold. A magnet counted by a quarter of the sum of its two spins' resistances. Without the 4 pairs that mix most in those samples the mean factor was 1.6. Where two pairs' measurements differ by over 75%, it ordered them rightly 83% of the time. Through a layer of h-BN it was many orders of magnitude under the one measurement, whose transferred sheet may not have been in clean contact. We found no usable measurement for a conducting liner, a residue or a compound's join. As a second code, SIESTA with TBtrans repeated 88 of our smaller junctions in PBEsol, on the same structures and by the same formula. Of those, 53 had a liner or residue, and 81 were drawn at random. It gave no result on 2 more. It hadn't finished 2 more. Our DFT code's whole resistance differed from SIESTA's by a median 1.9%, and by at most 17%.", "adhesion": "Works of adhesion missed our lab check, on 12 similar pairs, nearly all with Cu. Clean cells at 0 K differed from the measurements, most of which were made hot, by 99% of their size on average (10 too high).", "our_tests_of_these_stacks": "In 12 stacks, longer leads with refined k-points moved the resistance by under 4%, but by 9% through graphene. In eight, denser k-points moved the work by under 1%. Relaxing 4 Å more of each lead moved the work by up to 3%, and the resistance by up to 4% in six joins and by 5, 9 and 21% through three crystalline films. In 11 such stacks drawn at random, a search of twice the effort from another seed found a form over 0.01 J/m² lower once, by 0.08 J/m². The match matters more: Mo(001) | TiN(001) | Mo(001) had about three times the resistance and twice the adhesion with Mo[100] along TiN[110], atom for atom, as with their cube axes aligned, at 8:9 cells. ", "limits": "The film has no vacancies or grain boundaries, and its atoms are at rest, so it lacks a real film's own resistivity, and its resistance needn't rise with its thickness. A real liner is often amorphous, off its formula or oxidised. A small repeat has no widely spaced misfit dislocations, and fixes the crystals' orientation and strain."}, "layers_in_r²SCAN": {"lower TiSi2": {"crystal": "C54", "axes_of_its_indices_A": [4.8, 8.2, 8.5], "surface_cells": 7, "principal_strains_in_the_plane_percent": [2.5, -1.6], "strain_along_the_normal_percent": -0.4}, "TiN": {"crystal": "rock salt", "surface_cells": 18, "principal_strains_in_the_plane_percent": [2.6, -3.1], "height_from_its_lowest_atom_to_its_highest_A": 7.61, "mean_and_largest_distance_of_an_atom_from_its_crystal's_site_A": [0.08, 0.35], "least_angle_between_its_closest_rows_of_metal_or_Si_atoms_and_those_of_the_crystal_below_deg": 15}, "upper Mo": {"crystal": "bcc", "surface_cells": 20, "principal_strains_in_the_plane_percent": [0.7, -1.9], "strain_along_the_normal_percent": 0.6, "least_angle_between_its_closest_rows_of_metal_or_Si_atoms_and_those_of_the_crystal_below_deg": 0}, "atoms_added_to_the_lower_and_the_upper_lead's_perfect_face": [-6, -2]}, "resistance": {"by_method": {"r²SCAN": {"specific_resistance_fOhm_m2": 3.9, "conductance_per_fOhm_m2": 0.1892, "perfect_crystal's_ballistic_conductance_per_fOhm_m2": {"lower TiSi2": 0.519, "upper Mo": 1.17}, "percent_of_channels_reflected": {"lower TiSi2": 63.5, "upper Mo": 83.8}, "percent_that_must_reflect_for_want_of_a_channel_at_the_same_wavevector_of_this_cell": {"lower TiSi2": 0.0, "upper Mo": 56.0}, "change_in_the_resistance_on_every_other_k_point_percent": 3.1}, "PBEsol": {"specific_resistance_fOhm_m2": 3.77, "conductance_per_fOhm_m2": 0.1944, "perfect_crystal's_ballistic_conductance_per_fOhm_m2": {"lower TiSi2": 0.52, "upper Mo": 1.21}, "percent_of_channels_reflected": {"lower TiSi2": 62.7, "upper Mo": 84.0}, "percent_that_must_reflect_for_want_of_a_channel_at_the_same_wavevector_of_this_cell": {"lower TiSi2": 0.0, "upper Mo": 57.0}, "change_in_the_resistance_on_every_other_k_point_percent": 3.3}, "LAK": {"specific_resistance_fOhm_m2": 3.95, "conductance_per_fOhm_m2": 0.1868, "perfect_crystal's_ballistic_conductance_per_fOhm_m2": {"lower TiSi2": 0.522, "upper Mo": 1.12}, "percent_of_channels_reflected": {"lower TiSi2": 64.2, "upper Mo": 83.3}, "percent_that_must_reflect_for_want_of_a_channel_at_the_same_wavevector_of_this_cell": {"lower TiSi2": 0.0, "upper Mo": 53.0}, "change_in_the_resistance_on_every_other_k_point_percent": 2.9}}, "range_across_methods_as_percent_of_their_mean": 4.6, "what_it_adds_to_a_via_of_10_by_10_nm_in_r²SCAN_ohm": 39.0}, "adhesion": {"lower TiSi2 | TiN": {"work_of_adhesion_J_m2": {"r²SCAN": 2.96, "PBEsol": 3.54, "RPBE": 2.31}, "work_functions_of_the_parted_faces_in_r²SCAN_eV": {"lower half": 3.7, "upper half": 6.89}}, "TiN | upper Mo": {"work_of_adhesion_J_m2": {"r²SCAN": 4.65, "PBEsol": 5.6, "RPBE": 3.87}, "work_functions_of_the_parted_faces_in_r²SCAN_eV": {"lower half": 6.9, "upper half": 4.57}}}, "other_low_forms": [{"r²SCAN_energy_over_the_given_form_J_m2": 0.018, "r²SCAN_specific_resistance_fOhm_m2": 3.89, "doubts": ["Some of these results are doubtful; see the notes after them."], "notes_on_the_results": {"doubts": ["In r²SCAN: a crystal's potential in the slab strays from its bulk's by over 0.15 eV somewhere, so the slab may be too short."]}}], "with_copper_for_comparison": {"Cu(111) | 7 atomic planes of N-terminated TiN(111) | Cu(111)": {"specific_resistance_fOhm_m2": {"r²SCAN": 2.62, "PBEsol": 2.2, "LAK": 2.89}, "work_of_adhesion_J_m2": {"r²SCAN": 1.85, "PBEsol": 2.19, "RPBE": 0.94}}}, "bonds_and_charges_in_r²SCAN": {"lower TiSi2 | TiN": {"spacing_of_the_two_first_layers_A": 1.27, "their_ranges_of_heights_A": [0.97, 0.3], "pairs_of_the_two_materials": {"Si-N": {"shortest_A": 1.68, "within_2.18_A": {"per_nm2": 13.0, "mean_A": 1.81}}, "Si-Ti": {"shortest_A": 2.66, "within_3.07_A": {"per_nm2": 8.6, "mean_A": 2.82}}, "Ti-N": {"shortest_A": 1.98, "within_2.59_A": {"per_nm2": 10.8, "mean_A": 2.07}}, "Ti-Ti": {"shortest_A": 2.83, "within_3.48_A": {"per_nm2": 10.8, "mean_A": 2.93}}}, "atoms_at_the_interface": {"lower TiSi2": {"Si": {"atoms": 10, "mean_bader_charge_e": 1.05}, "Ti": {"atoms": 5, "mean_bader_charge_e": 1.57}}, "TiN": {"N": {"atoms": 18, "mean_bader_charge_e": -1.95}}}}, "TiN | upper Mo": {"spacing_of_the_two_first_layers_A": 1.25, "their_ranges_of_heights_A": [0.12, 0.06], "pairs_of_the_two_materials": {"N-Mo": {"shortest_A": 2.06, "within_2.59_A": {"per_nm2": 38.9, "mean_A": 2.13}}, "Ti-Mo": {"shortest_A": 2.91, "within_3.48_A": {"per_nm2": 38.9, "mean_A": 3.03}}}, "atoms_at_the_interface": {"TiN": {"N": {"atoms": 18, "mean_bader_charge_e": -1.66}}, "upper Mo": {"Mo": {"atoms": 18, "mean_bader_charge_e": 0.75}}}}, "the leads' deeper relaxed planes": {"lower TiSi2": {"Si": {"atoms": 28, "mean_bader_charge_e": -0.62}, "Ti": {"atoms": 14, "mean_bader_charge_e": 1.24}}, "upper Mo": {"Mo": {"atoms": 40, "mean_bader_charge_e": 0.01}}}, "net_bader_charge_e_per_nm2": {"lower TiSi2": 13.2, "TiN": -23.0, "upper Mo": 9.9}}, "notes": ["In r²SCAN, PBEsol and LAK: a crystal's potential in the slab strays from its bulk's by over 0.15 eV somewhere, so the slab may be too short.", "r²SCAN found moments of up to 0.4 μB in the lower half of cut 1, counting the slab's far faces. The other methods' single points lost them, so those moments may be an artefact of r²SCAN."], "structure": {"about": "The relaxed slab. Its first 42 atoms and its next 40 are perfect crystal, which the lower and the upper lead continue.", "cell_A": [[8.1175, 0.0, 0.0], [-3.7439, 17.0986, 0.0], [0.0, 0.0, 41.0]], "atoms_A": [["Si", 2.825, 4.888, 8.63], ["Si", 2.915, 9.773, 8.63], ["Si", 3.005, 14.659, 8.63], ["Si", 6.839, 2.445, 8.63], ["Si", -1.188, 7.331, 8.63], ["Si", -1.099, 12.216, 8.63], ["Si", 2.735, 0.003, 8.63], ["Si", 1.368, 2.44, 8.63], ["Si", 1.458, 7.325, 8.63], ["Si", 1.548, 12.211, 8.63], ["Si", 5.382, -0.003, 8.63], ["Si", 5.472, 4.883, 8.63], ["Si", 5.562, 9.768, 8.63], ["Si", -2.465, 14.653, 8.63], ["Ti", 0.09, 4.885, 8.638], ["Ti", 0.18, 9.771, 8.638], ["Ti", 0.27, 14.656, 8.638], ["Ti", 4.104, 2.443, 8.638], ["Ti", 4.194, 7.328, 8.638], ["Ti", 4.284, 12.213, 8.638], ["Ti", 0.0, 0.0, 8.638], ["Si", 3.42, 3.661, 6.508], ["Si", 3.51, 8.547, 6.508], ["Si", 3.6, 13.432, 6.508], ["Si", 7.434, 1.219, 6.508], ["Si", -0.594, 6.104, 6.508], ["Si", -0.504, 10.989, 6.508], ["Si", -0.414, 15.875, 6.508], ["Si", 0.773, 3.667, 6.508], ["Si", 0.863, 8.552, 6.508], ["Si", 0.953, 13.437, 6.508], ["Si", 4.787, 1.224, 6.508], ["Si", 4.877, 6.109, 6.508], ["Si", 4.967, 10.995, 6.508], ["Si", -3.06, 15.88, 6.508], ["Ti", 2.142, 6.107, 6.5], ["Ti", 2.232, 10.992, 6.5], ["Ti", 2.322, 15.877, 6.5], ["Ti", 6.156, 3.664, 6.5], ["Ti", -1.872, 8.549, 6.5], ["Ti", -1.782, 13.435, 6.5], ["Ti", 2.052, 1.221, 6.5], ["Mo", 1.154, 6.145, 31.667], ["Mo", 3.215, 7.855, 31.667], ["Mo", 5.276, 9.564, 31.667], ["Mo", -0.781, 11.274, 31.667], ["Mo", 1.28, 12.984, 31.667], ["Mo", 3.341, 14.694, 31.667], ["Mo", -2.716, 16.404, 31.667], ["Mo", 3.089, 1.015, 31.667], ["Mo", 5.15, 2.725, 31.667], ["Mo", -0.907, 4.435, 31.667], ["Mo", 2.121, 3.58, 31.667], ["Mo", 4.182, 5.29, 31.667], ["Mo", 6.243, 7.0, 31.667], ["Mo", 0.186, 8.71, 31.667], ["Mo", 2.247, 10.419, 31.667], ["Mo", 4.308, 12.129, 31.667], ["Mo", -1.749, 13.839, 31.667], ["Mo", 0.312, 15.549, 31.667], ["Mo", 6.117, 0.16, 31.667], ["Mo", 0.06, 1.87, 31.667], ["Mo", -0.36, 6.572, 33.907], ["Mo", 1.7, 8.282, 33.907], ["Mo", 3.761, 9.992, 33.907], ["Mo", -2.295, 11.702, 33.907], ["Mo", -0.234, 13.412, 33.907], ["Mo", 1.826, 15.122, 33.907], ["Mo", 3.887, 16.831, 33.907], ["Mo", 1.575, 1.443, 33.907], ["Mo", 3.635, 3.152, 33.907], ["Mo", 5.696, 4.862, 33.907], ["Mo", 0.607, 4.007, 33.907], ["Mo", 2.668, 5.717, 33.907], ["Mo", 4.729, 7.427, 33.907], ["Mo", -1.328, 9.137, 33.907], ["Mo", 0.733, 10.847, 33.907], ["Mo", 2.794, 12.557, 33.907], ["Mo", 4.855, 14.267, 33.907], ["Mo", -1.202, 15.976, 33.907], ["Mo", 4.603, 0.588, 33.907], ["Mo", 6.664, 2.298, 33.907], ["Si", 0.414, 15.722, 14.742], ["Si", 3.044, 5.286, 15.073], ["Si", 3.084, 13.752, 14.696], ["Si", 0.619, 6.483, 15.334], ["Si", -2.05, 13.629, 14.457], ["Si", -0.356, 12.039, 15.423], ["Si", 0.539, 3.483, 15.134], ["Si", 5.697, 5.92, 14.655], ["Ti", 2.045, 0.924, 15.163], ["Ti", 2.325, 11.159, 15.113], ["Ti", 4.168, 16.175, 15.102], ["Ti", 4.261, 2.733, 15.215], ["Si", 2.772, 2.409, 13.064], ["Si", 2.832, 7.336, 12.853], ["Si", 2.927, 12.13, 12.82], ["Si", 3.038, 17.062, 12.845], ["Si", 6.882, 4.757, 12.942], ["Si", -1.235, 9.677, 12.977], ["Si", -0.894, 14.746, 12.809], ["Si", -2.461, 17.055, 12.93], ["Si", 1.417, 4.928, 13.136], ["Si", 1.506, 9.677, 13.006], ["Si", 1.768, 14.813, 12.958], ["Si", 5.47, 2.456, 12.926], ["Si", 5.431, 7.502, 12.952], ["Si", -2.635, 12.013, 12.869], ["Ti", 0.024, 2.413, 12.975], ["Ti", 0.053, 7.244, 12.954], ["Ti", 0.156, 12.164, 12.977], ["Ti", 4.069, 0.03, 12.848], ["Ti", 4.135, 4.878, 12.903], ["Ti", 4.162, 9.789, 12.811], ["Ti", 4.435, 14.645, 12.783], ["Si", 3.348, 1.285, 10.801], ["Si", 3.441, 6.138, 10.791], ["Si", 3.538, 10.987, 10.709], ["Si", 3.662, 15.9, 10.739], ["Si", -0.653, 3.642, 10.785], ["Si", -0.565, 8.553, 10.816], ["Si", -0.442, 13.405, 10.785], ["Si", 0.731, 1.208, 10.815], ["Si", 0.814, 6.098, 10.806], ["Si", 0.872, 10.962, 10.857], ["Si", 1.005, 15.899, 10.74], ["Si", 4.84, 3.672, 10.782], ["Si", 4.905, 8.541, 10.732], ["Si", 5.055, 13.379, 10.751], ["Ti", 2.097, 3.678, 10.877], ["Ti", 2.163, 8.556, 10.74], ["Ti", 2.275, 13.46, 10.781], ["Ti", 6.098, 1.23, 10.762], ["Ti", 6.192, 6.104, 10.809], ["Ti", -1.813, 10.958, 10.764], ["Ti", -1.734, 15.884, 10.752], ["N", 4.158, 11.398, 16.242], ["N", -0.978, 10.619, 16.321], ["N", 1.781, 9.638, 16.353], ["N", 4.816, 8.77, 16.403], ["N", -0.302, 7.678, 16.375], ["N", 2.324, 6.582, 16.099], ["N", 5.481, 5.886, 16.385], ["N", 0.248, 4.899, 16.242], ["N", 3.174, 4.042, 16.351], ["N", 6.014, 2.95, 16.277], ["N", 0.91, 2.225, 16.369], ["N", 3.677, 1.205, 16.34], ["N", 6.7, 0.333, 16.217], ["N", -2.331, 16.42, 16.264], ["N", 0.579, 15.371, 16.377], ["N", 3.486, 14.525, 16.254], ["N", -1.58, 13.315, 16.145], ["N", 1.107, 12.438, 16.377], ["Ti", 2.941, 12.804, 17.347], ["Ti", -2.357, 11.8, 17.465], ["Ti", 0.683, 10.88, 17.659], ["Ti", 3.464, 9.92, 17.542], ["Ti", -1.584, 8.978, 17.496], ["Ti", 1.365, 8.07, 17.571], ["Ti", 4.283, 7.163, 17.463], ["Ti", -1.003, 6.193, 17.589], ["Ti", 1.988, 5.173, 17.649], ["Ti", 4.916, 4.258, 17.536], ["Ti", -0.441, 3.321, 17.599], ["Ti", 2.562, 2.441, 17.612], ["Ti", 5.391, 1.393, 17.535], ["Ti", 0.263, 0.562, 17.546], ["Ti", -0.661, 16.702, 17.445], ["Ti", 2.31, 15.74, 17.466], ["Ti", -2.873, 14.8, 17.445], ["Ti", 0.085, 13.795, 17.532], ["N", 2.419, 11.264, 18.729], ["N", 5.321, 10.27, 18.731], ["N", 0.122, 9.293, 18.776], ["N", 3.069, 8.337, 18.76], ["N", 5.948, 7.424, 18.745], ["N", 0.779, 6.459, 18.778], ["N", 3.694, 5.546, 18.757], ["N", 6.585, 4.595, 18.79], ["N", 1.342, 3.647, 18.813], ["N", 4.289, 2.702, 18.78], ["N", 7.158, 1.755, 18.77], ["N", 1.969, 0.815, 18.76], ["N", 1.118, 16.932, 18.728], ["N", 4.052, 16.006, 18.667], ["N", -1.164, 15.042, 18.672], ["N", 1.772, 14.1, 18.662], ["N", 4.675, 13.136, 18.625], ["N", -0.558, 12.187, 18.708], ["Ti", 1.209, 12.497, 19.928], ["Ti", 4.122, 11.561, 19.929], ["Ti", -1.06, 10.612, 19.965], ["Ti", 1.867, 9.614, 19.961], ["Ti", 4.779, 8.689, 19.923], ["Ti", -0.422, 7.733, 19.985], ["Ti", 2.482, 6.799, 19.99], ["Ti", 5.367, 5.823, 19.955], ["Ti", 0.182, 4.895, 20.007], ["Ti", 3.096, 3.956, 20.015], ["Ti", 5.983, 2.998, 19.992], ["Ti", 0.791, 2.056, 19.977], ["Ti", 3.701, 1.091, 19.96], ["Ti", 6.623, 0.147, 19.933], ["Ti", -2.354, 16.274, 19.915], ["Ti", 0.542, 15.361, 19.914], ["Ti", 3.475, 14.38, 19.857], ["Ti", -1.718, 13.422, 19.913], ["N", 0.674, 10.914, 21.186], ["N", 3.592, 9.96, 21.191], ["N", -1.613, 9.004, 21.21], ["N", 1.318, 8.051, 21.239], ["N", 4.237, 7.105, 21.238], ["N", -0.981, 6.152, 21.26], ["N", 1.939, 5.199, 21.265], ["N", 4.844, 4.251, 21.265], ["N", -0.378, 3.295, 21.261], ["N", 2.528, 2.346, 21.25], ["N", 5.428, 1.389, 21.225], ["N", 0.218, 0.447, 21.208], ["N", -0.629, 16.607, 21.187], ["N", 2.295, 15.652, 21.155], ["N", -2.92, 14.711, 21.143], ["N", 0.01, 13.768, 21.146], ["N", 2.939, 12.819, 21.152], ["N", -2.269, 11.858, 21.153], ["Ti", -0.553, 12.199, 22.342], ["Ti", 2.397, 11.249, 22.359], ["Ti", 5.334, 10.301, 22.365], ["Ti", 0.14, 9.335, 22.388], ["Ti", 3.071, 8.386, 22.423], ["Ti", 5.991, 7.423, 22.448], ["Ti", 0.799, 6.468, 22.462], ["Ti", 3.699, 5.509, 22.473], ["Ti", 6.606, 4.563, 22.473], ["Ti", 1.377, 3.604, 22.476], ["Ti", 4.278, 2.65, 22.455], ["Ti", 7.159, 1.697, 22.436], ["Ti", 1.951, 0.742, 22.421], ["Ti", 1.107, 16.892, 22.395], ["Ti", 4.018, 15.952, 22.38], ["Ti", -1.172, 15.013, 22.343], ["Ti", 1.742, 14.059, 22.335], ["Ti", 4.682, 13.134, 22.322], ["N", -1.058, 10.616, 23.601], ["N", 1.873, 9.682, 23.614], ["N", 4.813, 8.737, 23.633], ["N", -0.364, 7.782, 23.663], ["N", 2.558, 6.819, 23.689], ["N", 5.442, 5.846, 23.706], ["N", 0.209, 4.868, 23.707], ["N", 3.09, 3.892, 23.698], ["N", 5.966, 2.928, 23.678], ["N", 0.728, 1.962, 23.656], ["N", 3.621, 1.011, 23.639], ["N", 6.521, 0.059, 23.625], ["N", -2.432, 16.214, 23.61], ["N", 0.485, 15.277, 23.599], ["N", 3.406, 14.345, 23.588], ["N", -1.776, 13.425, 23.592], ["N", 1.164, 12.485, 23.588], ["N", 4.112, 11.556, 23.584], ["Mo", 4.083, 5.296, 27.249], ["Mo", 6.105, 6.994, 27.213], ["Mo", 0.057, 8.702, 27.166], ["Mo", 2.172, 10.425, 27.142], ["Mo", 4.308, 12.151, 27.141], ["Mo", -1.679, 13.874, 27.151], ["Mo", 0.434, 15.569, 27.187], ["Mo", 6.263, 0.161, 27.21], ["Mo", 0.172, 1.866, 27.21], ["Mo", 2.124, 3.585, 27.229], ["Mo", 5.217, 2.722, 27.214], ["Mo", -0.963, 4.444, 27.246], ["Mo", 1.028, 6.145, 27.234], ["Mo", 3.075, 7.848, 27.191], ["Mo", 5.168, 9.563, 27.152], ["Mo", -0.82, 11.286, 27.141], ["Mo", 1.316, 13.016, 27.146], ["Mo", 3.439, 14.723, 27.17], ["Mo", -2.577, 16.414, 27.203], ["Mo", 3.226, 1.013, 27.211], ["Mo", 2.639, 5.737, 29.458], ["Mo", 4.68, 7.447, 29.447], ["Mo", -1.374, 9.146, 29.424], ["Mo", 0.706, 10.849, 29.41], ["Mo", 2.795, 12.552, 29.409], ["Mo", 4.883, 14.254, 29.42], ["Mo", -1.16, 15.962, 29.434], ["Mo", 4.639, 0.574, 29.441], ["Mo", 6.684, 2.291, 29.446], ["Mo", 0.609, 4.012, 29.453], ["Mo", 3.648, 3.151, 29.45], ["Mo", 5.683, 4.876, 29.457], ["Mo", -0.402, 6.595, 29.454], ["Mo", 1.65, 8.297, 29.435], ["Mo", 3.723, 9.998, 29.417], ["Mo", -2.309, 11.701, 29.408], ["Mo", -0.219, 13.402, 29.412], ["Mo", 1.864, 15.108, 29.428], ["Mo", 3.929, 16.817, 29.438], ["Mo", 1.603, 1.433, 29.443], ["Mo", 4.766, 4.288, 24.887], ["Mo", -0.486, 3.293, 24.883], ["Mo", 2.387, 2.31, 24.878], ["Mo", 5.279, 1.332, 24.873], ["Mo", 0.065, 0.362, 24.877], ["Mo", -0.768, 16.511, 24.879], ["Mo", 2.155, 15.567, 24.884], ["Mo", -3.04, 14.633, 24.878], ["Mo", -0.081, 13.693, 24.876], ["Mo", 2.872, 12.768, 24.876], ["Mo", -2.292, 11.853, 24.881], ["Mo", 0.66, 10.936, 24.899], ["Mo", 3.614, 10.009, 24.894], ["Mo", -1.557, 9.076, 24.905], ["Mo", 1.398, 8.148, 24.921], ["Mo", 4.306, 7.208, 24.93], ["Mo", -0.95, 6.247, 24.903], ["Mo", 1.909, 5.273, 24.889], ["Si", 4.676, 9.998, 15.177], ["Ti", 0.16, 9.285, 15.195], ["Si", 6.652, 1.72, 15.025]]}, "run_times": ["r²SCAN relaxation of a bulk crystal, in our DFT code, 3 runs (1 to 6 atoms): 5 to 27 s each on 8 vCPUs (AMD EPYC).", "r²SCAN relaxation of the bulk crystals on their common plane lattice, in our DFT code (6 atoms): 107 s on 16 vCPUs (AMD EPYC).", "search for the stack's forms with the learned potentials PET-MAD-XS and PET-MAD, 8 runs (323 to 329 atoms): 1,903 to 6,374 s each on 32 vCPUs (AMD EPYC).", "r²SCAN relaxation of the stack, in our DFT code, 7 runs (322 to 329 atoms): 70 to 86 s each on one H200.", "r²SCAN single point of a strained bulk crystal, in our DFT code, 2 runs (1 to 6 atoms): 35 to 81 s each on 16 vCPUs (AMD EPYC).", "r²SCAN single point, in our DFT code, 7 runs (100 to 323 atoms): 73 to 362 s each on one H200.", "r²SCAN relaxation of one of the parted halves, in our DFT code, 5 runs (100 to 225 atoms): 13 to 60 s each on one H200.", "PBEsol relaxation of a bulk crystal, in our DFT code (6 atoms): 28 s on 16 vCPUs (AMD EPYC).", "PBEsol relaxation of a bulk crystal, in our DFT code (1 atoms): 5 s on 8 vCPUs (AMD EPYC).", "PBEsol single point, in our DFT code, 5 runs (100 to 323 atoms): 20 to 90 s each on one H200.", "RPBE relaxation of a bulk crystal, in our DFT code (6 atoms): 38 s on 16 vCPUs (AMD EPYC).", "RPBE relaxation of a bulk crystal, in our DFT code (1 atoms): 5 s on 8 vCPUs (AMD EPYC).", "RPBE single point, in our DFT code, 5 runs (100 to 323 atoms): 32 to 91 s each on one H200.", "PBEsol single point of a strained bulk crystal, in our DFT code, 2 runs (1 to 6 atoms): 46 to 68 s each on 16 vCPUs (AMD EPYC).", "RPBE single point of a strained bulk crystal, in our DFT code, 2 runs (1 to 6 atoms): 34 to 54 s each on 16 vCPUs (AMD EPYC).", "r²SCAN transmission in our DFT code, 2 runs (549 atoms): 371 to 375 s each on one H200.", "PBEsol transmission in our DFT code (549 atoms): 331 s on one H200.", "LAK transmission in our DFT code (549 atoms): 438 s on one H200."]}